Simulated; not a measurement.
{"material": "amorphous Al₀.₇Si₀.₃O₁.₂N₀.₃ on GaN", "family": "amorphous insulators on GaN and silicon carbide", "design": {"channel": "GaN", "host": "Al", "guest": "Si", "share": 0.3, "nitrogen": 0.2}, "what": "one cell of amorphous Al₀.₇Si₀.₃O₁.₂N₀.₃", "formula": "Al35N15O60Si15", "method": "Quenched from the melt with the learned potential PET-MAD, which also gave the vibrations, and relaxed with its cell in r²SCAN (our DFT code). The gap with vibrations is from one snapshot, so its difference from the gap at rest is noisy. A gap is at Γ. It passes over one filled level for every 20 anions, and up to as many empty ones that are spread over fewer than ten atoms. Our DFT code is version 0.2.0, and VASP is version 6.6.1, in our patched build r10. PET-MAD gives forces in two ways, as the gradient of its energy and by a quicker direct prediction, which needn't agree with it. This cell was quenched with the gradient, and the glasses in the method's own check against measurements with the direct forces. The optical permittivity is from r²SCAN in VASP.", "check_against_measurements": {"summary": "Barriers for holes were compared with 18 photoemission values from three groups, mostly of simple oxides on GaN. A change of insulator within one group's values was 0.63 eV off, against 1.03 eV for predicting no change, but among the metal oxides alone it was hardly better than predicting no change. Barriers for electrons failed the same check (1.6 eV off, no better than no change), and oxynitrides, the interface's own dipole and the other properties are unchecked.", "properties": {"barrier for holes": {"bar": "missed, with an error in a change of 0.63 eV, where 0.5 was allowed and predicting no change gives 1.03", "least_change_taken_as_resolved": "0.65 eV"}}, "failed": {"barrier for electrons": "an error in a change of 1.63 eV, against a bar of 0.50 and 1.60 for predicting no change"}}, "known_limit": "Against 12 measured cases on GaN and SiC, ten of this method's conduction edges were within about 0.8 eV, as often high as low. MgO's was about 3 eV too low, and that of an oxide of Al and Ti 1.5 eV too high. So a change in the barrier for electrons between insulators was no better than predicting none.", "caveats": ["By our own rule, a cell is partly crystallised if its cations' strongest Bragg peak is over half a perfect crystal's. Glassy ones have 0.15 to 0.4 of it, and some lie between.", "The hybrid's gaps of these glasses can miss those of real films by about 2 eV either way. Silica's is 9.9 eV against a measured 8.9 (Afanas'ev and Stesmans, 2000), and MgO's barriers on GaN are 2.3 eV for holes and 0.1 for electrons, against a measured 1.2 and 2.8 (Supardan and colleagues, 2019)."], "quench_ps": 13.8, "partly_crystallised": false, "density_g_cm3": 2.832, "optical_permittivity_zz": 2.838, "gap_ev": {"r2scan": 3.686, "hse06": 4.689, "dielectric_dependent_pbe0": 6.386, "dielectric_dependent_pbe0_with_vibrations": 6.251}, "cations": {"Al": {"anions_around": 4.314, "median_bond_angstrom": 1.825}, "Si": {"anions_around": 4.067, "median_bond_angstrom": 1.662}}, "largest_force_left_ev_angstrom": 0.034, "structure_from_learned_potential": {"lattice_angstrom": [[11.428, 0.0, 0.0], [0.0, 11.428, 0.0], [0.0, 0.0, 11.428]], "sites_fractional": [["Al", 0.727, 0.6738, 0.3268], ["N", 0.3771, 0.928, 0.6689], ["O", 0.5951, 0.7488, 0.3105], ["O", 0.8819, 0.1816, 0.2535], ["Al", 0.1334, 0.5819, 0.5145], ["Al", 0.9543, 0.3822, 0.5016], ["O", 0.4049, 0.2265, 0.0952], ["Si", 0.2829, 0.0388, 0.619], ["Al", 0.8588, 0.94, 0.5939], ["Al", 0.1365, 0.3098, 0.8734], ["Si", 0.3504, 0.1848, 0.9621], ["O", 0.7472, 0.0986, 0.0724], ["O", 0.8384, 0.2985, 0.5476], ["O", 0.4124, 0.569, 0.3385], ["O", 0.0103, 0.2351, 0.7922], ["Al", 0.5204, 0.9961, 0.9073], ["Al", 0.6707, 0.087, 0.7296], ["O", 0.121, 0.8631, 0.3655], ["Al", 0.9832, 0.7978, 0.4111], ["Al", 0.7844, 0.0452, 0.9305], ["N", 0.2613, 0.8303, 0.8663], ["Si", 0.0181, 0.2245, 0.2914], ["O", 0.4695, 0.085, 0.2899], ["O", 0.3182, 0.7502, 0.2572], ["O", 0.8084, 0.3865, 0.8064], ["O", 0.6307, 0.5004, 0.3237], ["O", 0.9386, 0.9583, 0.1764], ["Si", 0.8463, 0.5007, 0.1215], ["O", 0.5472, 0.9647, 0.4704], ["O", 0.0917, 0.2302, 0.1724], ["Si", 0.2952, 0.4294, 0.6667], ["O", 0.9603, 0.985, 0.7107], ["O", 0.9358, 0.5859, 0.7967], ["Al", 0.8936, 0.0226, 0.3045], ["O", 0.0367, 0.7063, 0.522], ["O", 0.6396, 0.4079, 0.5269], ["O", 0.9056, 0.745, 0.0526], ["O", 0.2116, 0.3982, 0.7761], ["O", 0.2753, 0.9926, 0.4717], ["Al", 0.2043, 0.8631, 0.233], ["Si", 0.3747, 0.8256, 0.7773], ["O", 0.7365, 0.0202, 0.6132], ["N", 0.7659, 0.3798, 0.1554], ["Si", 0.3894, 0.6472, 0.5854], ["Al", 0.7542, 0.7229, 0.0475], ["Al", 0.9756, 0.6988, 0.18], ["Si", 0.3277, 0.2691, 0.4907], ["Al", 0.6396, 0.8121, 0.821], ["Al", 0.2777, 0.5974, 0.2724], ["Si", 0.6811, 0.9842, 0.1416], ["O", 0.4108, 0.7587, 0.4929], ["O", 0.8991, 0.9534, 0.9369], ["O", 0.7084, 0.8574, 0.096], ["O", 0.2677, 0.205, 0.3837], ["O", 0.7114, 0.6914, 0.8973], ["O", 0.1315, 0.081, 0.5822], ["Al", 0.5747, 0.4776, 0.6476], ["O", 0.8893, 0.7252, 0.3095], ["N", 0.7351, 0.6029, 0.1599], ["Al", 0.922, 0.8699, 0.8085], ["Al", 0.4533, 0.7235, 0.3419], ["O", 0.6628, 0.196, 0.4276], ["N", 0.4422, 0.3986, 0.6932], ["O", 0.1533, 0.5699, 0.3613], ["O", 0.0985, 0.7888, 0.1492], ["Al", 0.5995, 0.0675, 0.3783], ["Al", 0.7906, 0.5434, 0.8311], ["O", 0.2099, 0.5027, 0.167], ["Al", 0.4166, 0.0657, 0.1394], ["Al", 0.0644, 0.0972, 0.7208], ["N", 0.9785, 0.5385, 0.1691], ["N", 0.2647, 0.0167, 0.2019], ["O", 0.3653, 0.1668, 0.6026], ["O", 0.509, 0.5756, 0.5473], ["Si", 0.1518, 0.734, 0.8566], ["O", 0.4387, 0.2757, 0.8919], ["Si", 0.6972, 0.2766, 0.5356], ["O", 0.6985, 0.5754, 0.699], ["Al", 0.1596, 0.1141, 0.0991], ["Al", 0.0033, 0.5553, 0.9364], ["N", 0.2071, 0.2022, 0.9631], ["Si", 0.6522, 0.4736, 0.1866], ["Si", 0.2046, 0.5069, 0.0186], ["O", 0.1237, 0.6917, 0.7247], ["O", 0.6316, 0.2317, 0.6584], ["Al", 0.3233, 0.0707, 0.345], ["O", 0.1171, 0.9918, 0.0107], ["Al", 0.1005, 0.9968, 0.4514], ["Al", 0.82, 0.234, 0.1208], ["O", 0.4916, 0.842, 0.8631], ["Al", 0.4948, 0.8746, 0.5704], ["N", 0.0218, 0.3535, 0.3618], ["Al", 0.2334, 0.9834, 0.9067], ["O", 0.5507, 0.0064, 0.0863], ["O", 0.0451, 0.102, 0.3556], ["O", 0.2097, 0.0562, 0.7656], ["O", 0.7127, 0.0109, 0.2786], ["Al", 0.9968, 0.889, 0.0482], ["O", 0.7891, 0.1569, 0.8206], ["O", 0.6169, 0.7904, 0.659], ["Al", 0.5151, 0.4696, 0.4212], ["O", 0.5408, 0.4438, 0.1084], ["O", 0.0114, 0.5018, 0.5764], ["O", 0.8554, 0.5205, 0.9786], ["N", 0.8529, 0.7786, 0.6781], ["Si", 0.872, 0.2698, 0.8504], ["O", 0.3326, 0.4642, 0.9888], ["O", 0.0359, 0.8108, 0.8886], ["N", 0.1469, 0.6262, 0.9576], ["Al", 0.4415, 0.3684, 0.0273], ["O", 0.5224, 0.1025, 0.7852], ["O", 0.8965, 0.2543, 0.9884], ["Al", 0.9853, 0.6579, 0.6659], ["O", 0.0896, 0.4212, 0.9734], ["O", 0.2346, 0.3434, 0.5652], ["O", 0.4347, 0.3433, 0.4414], ["N", 0.3747, 0.0399, 0.9657], ["Al", 0.0798, 0.4669, 0.2645], ["O", 0.4074, 0.6995, 0.7161], ["Si", 0.7297, 0.7042, 0.621], ["Al", 0.4794, 0.2428, 0.728], ["N", 0.6757, 0.9629, 0.8545], ["O", 0.745, 0.6742, 0.4863], ["N", 0.2742, 0.5597, 0.5867], ["N", 0.9279, 0.942, 0.4526]]}, "structure_after_r2scan": {"lattice_angstrom": [[11.428, -0.04, -0.136], [-0.04, 11.406, 0.108], [-0.136, 0.108, 11.407]], "sites_fractional": [["Al", 0.7238, 0.6721, 0.3257], ["N", 0.3768, 0.9288, 0.6695], ["O", 0.594, 0.7506, 0.3058], ["O", 0.8826, 0.1802, 0.2515], ["Al", 0.1307, 0.5799, 0.5149], ["Al", 0.9562, 0.3765, 0.5004], ["O", 0.4048, 0.2234, 0.0958], ["Si", 0.2827, 0.0402, 0.6203], ["Al", 0.8581, 0.9424, 0.5918], ["Al", 0.1361, 0.312, 0.8729], ["Si", 0.3495, 0.1837, 0.9612], ["O", 0.7463, 0.0978, 0.071], ["O", 0.839, 0.2942, 0.5462], ["O", 0.4134, 0.5712, 0.3389], ["O", 0.0088, 0.2358, 0.7914], ["Al", 0.5206, 0.9955, 0.909], ["Al", 0.6696, 0.0857, 0.7287], ["O", 0.1198, 0.8622, 0.3682], ["Al", 0.9808, 0.7974, 0.4115], ["Al", 0.7844, 0.044, 0.9312], ["N", 0.2632, 0.8287, 0.8681], ["Si", 0.0197, 0.2237, 0.2892], ["O", 0.4697, 0.0835, 0.2896], ["O", 0.3162, 0.7525, 0.2589], ["O", 0.8066, 0.386, 0.8019], ["O", 0.6333, 0.5042, 0.3246], ["O", 0.9392, 0.9576, 0.1761], ["Si", 0.8441, 0.5, 0.1208], ["O", 0.5477, 0.9636, 0.4704], ["O", 0.0915, 0.2299, 0.1702], ["Si", 0.2971, 0.429, 0.6654], ["O", 0.9607, 0.9878, 0.7096], ["O", 0.9369, 0.586, 0.798], ["Al", 0.8958, 0.0216, 0.3029], ["O", 0.0331, 0.7029, 0.5227], ["O", 0.6424, 0.4101, 0.5275], ["O", 0.9046, 0.7447, 0.0516], ["O", 0.2134, 0.3947, 0.7728], ["O", 0.2743, 0.9955, 0.4727], ["Al", 0.2023, 0.8642, 0.2365], ["Si", 0.3743, 0.8246, 0.7786], ["O", 0.7369, 0.0223, 0.6132], ["N", 0.7641, 0.3789, 0.157], ["Si", 0.3904, 0.6475, 0.5858], ["Al", 0.7529, 0.7241, 0.0463], ["Al", 0.9747, 0.6972, 0.1812], ["Si", 0.3304, 0.2711, 0.4897], ["Al", 0.637, 0.8119, 0.8211], ["Al", 0.2767, 0.5991, 0.2742], ["Si", 0.682, 0.9828, 0.143], ["O", 0.4108, 0.7597, 0.4919], ["O", 0.9004, 0.9544, 0.9358], ["O", 0.7107, 0.8575, 0.0972], ["O", 0.2711, 0.2072, 0.3813], ["O", 0.7097, 0.6925, 0.8969], ["O", 0.1316, 0.0816, 0.5817], ["Al", 0.578, 0.4767, 0.6479], ["O", 0.8887, 0.7218, 0.309], ["N", 0.7347, 0.6021, 0.158], ["Al", 0.922, 0.8722, 0.8084], ["Al", 0.4535, 0.7265, 0.3415], ["O", 0.6594, 0.1989, 0.425], ["N", 0.4448, 0.3989, 0.6927], ["O", 0.1519, 0.5716, 0.361], ["O", 0.0966, 0.789, 0.1515], ["Al", 0.6013, 0.0668, 0.3778], ["Al", 0.792, 0.5417, 0.8293], ["O", 0.2112, 0.5009, 0.1696], ["Al", 0.4161, 0.0617, 0.1392], ["Al", 0.0661, 0.0992, 0.7201], ["N", 0.9789, 0.5372, 0.1653], ["N", 0.2641, 0.0166, 0.2024], ["O", 0.3663, 0.1684, 0.6038], ["O", 0.5094, 0.5767, 0.5483], ["Si", 0.1517, 0.7341, 0.8591], ["O", 0.4376, 0.2764, 0.8929], ["Si", 0.6965, 0.2768, 0.5344], ["O", 0.6993, 0.5777, 0.6986], ["Al", 0.159, 0.1147, 0.0981], ["Al", 0.0017, 0.5561, 0.9427], ["N", 0.2067, 0.2024, 0.9628], ["Si", 0.6523, 0.4733, 0.1877], ["Si", 0.2051, 0.506, 0.0207], ["O", 0.1246, 0.6937, 0.7263], ["O", 0.6304, 0.2305, 0.6556], ["Al", 0.3242, 0.0726, 0.3445], ["O", 0.1182, 0.9907, 0.0106], ["Al", 0.102, 0.9952, 0.4521], ["Al", 0.8181, 0.2345, 0.1186], ["O", 0.4915, 0.8409, 0.866], ["Al", 0.4918, 0.8756, 0.5713], ["N", 0.0227, 0.351, 0.3609], ["Al", 0.2334, 0.9803, 0.9081], ["O", 0.5504, 0.0038, 0.0883], ["O", 0.0481, 0.1004, 0.3536], ["O", 0.2112, 0.0562, 0.7665], ["O", 0.7139, 0.0107, 0.2801], ["Al", 0.9973, 0.8887, 0.0491], ["O", 0.7888, 0.1561, 0.8198], ["O", 0.6163, 0.7919, 0.6593], ["Al", 0.5173, 0.473, 0.4215], ["O", 0.5389, 0.4421, 0.111], ["O", 0.0132, 0.4948, 0.5752], ["O", 0.8523, 0.5182, 0.9776], ["N", 0.8535, 0.7813, 0.6778], ["Si", 0.8716, 0.2695, 0.8479], ["O", 0.3311, 0.4629, 0.9898], ["O", 0.0367, 0.8114, 0.8884], ["N", 0.1464, 0.6272, 0.9625], ["Al", 0.4394, 0.366, 0.0295], ["O", 0.5242, 0.1049, 0.7886], ["O", 0.8944, 0.2561, 0.9877], ["Al", 0.9855, 0.6612, 0.6684], ["O", 0.09, 0.4209, 0.9723], ["O", 0.2374, 0.3443, 0.5614], ["O", 0.4372, 0.3457, 0.4409], ["N", 0.375, 0.0388, 0.966], ["Al", 0.0811, 0.466, 0.2645], ["O", 0.4086, 0.7008, 0.7162], ["Si", 0.729, 0.7079, 0.6206], ["Al", 0.48, 0.2431, 0.7283], ["N", 0.675, 0.962, 0.854], ["O", 0.7421, 0.6781, 0.4861], ["N", 0.2741, 0.5608, 0.5871], ["N", 0.9277, 0.9418, 0.4517]]}, "run_times": ["r²SCAN and HSE06 on the channel's crystal in our DFT code (4 atoms): 11 s on 16 vCPUs (Intel Xeon).", "melt and quench of the insulator on the channel with PET-MAD, 10 runs (309 atoms): 877 to 7,105 s each on 16 vCPUs (AMD EPYC, Intel Xeon).", "r²SCAN relaxation of the stack in our DFT code, 10 runs (399 atoms): 389 to 1,146 s each on 16 vCPUs (AMD EPYC, Intel Xeon).", "melt, quench and vibrations of the glass with PET-MAD, on its energy's gradient, 6 runs (125 atoms): 3,963 to 4,292 s each on 4 vCPUs (AMD EPYC).", "r²SCAN relaxation of the glass in our DFT code, 6 runs (125 atoms): 87 to 322 s each on 16 vCPUs (AMD EPYC).", "levels of the glass in our DFT code, once with HSE06 and twice with dielectric-dependent PBE0, 6 runs (125 atoms): 143 to 251 s each on 16 vCPUs (AMD EPYC, Intel Xeon)."]}